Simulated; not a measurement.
{"material": "amorphous SiO₂/largely crystalline HfO₂ with an oxide layer of 50% B and 50% Mo", "family": "dipole layers between amorphous silica and largely crystalline hafnia", "design": {"dopant": "Mo", "codopant": "B", "share": 50}, "added_cations_1e14_per_cm2": {"B": 3.63, "Mo": 3.63}, "method": "Learned potentials made this structure. NEP89 quenched the two films, and PET-MAD relaxed them, and then, with every mass set to 25 u, melted the middle of the stack at 5000 K, held it at 3200 K for 4.5 ps, cooled it to 1400 K in 9 ps and then to 100 K, and relaxed it. r²SCAN at 500 eV (PAW, Γ point, dipole correction) then relaxed it for up to 12 steps, towards 0.12 eV/Å. Atoms tagged 0 stayed where the potentials put them, and those tagged 2 moved as one body. The undoped stacks' and crystalline oxides' values were calculated beforehand in the DFT code, with the same PAW files. A threshold shift is the vacuum step of a blank, which is the same stack with a layer of HfO₂, less this stack's.", "check_against_measurements": "This method missed its check: for six elements, differences between mean shifts were 0.32 V off, where 0.25 was allowed and predicting no change gives 0.44. That supports a large change's direction, and not its size. The other quantities are unchecked. No measured shift was compared for B. No measured shift was compared for Mo.", "limits": "There is no silicon channel, gate metal or fixed charge, and the layer was put at the interface by hand. The potentials have no explicit long-range electrostatics. PET-MAD's energies favour large dipoles more than r²SCAN's do, so it probably exaggerates differences between layers. The slab's free faces can set its gap. The melt's height is fixed by an assumed volume for each oxide, which the added thickness mostly repeats.", "note": "This is one small glass. Its step scatters from glass to glass by 0.6 to 1.2 V, depending on the layer, so only the mean of many is a prediction. A state's shares are as the DFT code divides it among the atoms, and another division would give other shares.", "zero_of_the_shifts": "The blank only adds HfO₂ to HfO₂, which should shift nothing, yet its vacuum step lies 0.26 ± 0.05 V from that of the stack with no layer, for an unknown cause. So the zero of these shifts is unsure by about that much, and those from the blank were mostly more negative than the measured ones. This layer's mean shift is negative from the blank and positive from the stack with no layer, so the calculation doesn't show which way it moves a threshold.", "threshold_shift_of_all_cells_V": {"mean": -0.224, "standard_error": 0.072, "cells": 122, "mean_from_the_stack_with_no_layer": 0.048}, "r2SCAN": {"vacuum_step_hafnia_less_silica_eV": 0.364, "slab_gap_eV": 2.071, "highest_filled_state_shares": {"O": 0.93, "Si": 0.0, "Hf": 0.07, "Mo": 0.0, "B": 0.0}, "lowest_empty_state_shares": {"O": 0.41, "Si": 0.0, "Hf": 0.03, "Mo": 0.56, "B": 0.0}, "threshold_shift_V": -1.746, "largest_force_left_eV_per_angstrom": 0.114, "dopants": {"B": {"effective_coordination_number": 2.72, "oxygen_bond_angstrom": 1.339, "share_of_its_oxygens_on_Si": 0.2, "share_of_its_oxygens_on_Hf": 0.7}, "Mo": {"effective_coordination_number": 4.33, "oxygen_bond_angstrom": 1.817, "share_of_its_oxygens_on_Si": 0.06, "share_of_its_oxygens_on_Hf": 0.61}}, "Si_O_Si_bridges": 45, "oxygens_on_one_Si": 5, "O_O_bonds": 0}, "structure_from_the_learned_potentials": {"cell_angstrom": [10.5, 10.5, 30.0], "elements": "O O O O O O O O Si O Si O O O Si O Si O O Si O Si O O Si Si Si O O O Si O O O Si O Si O O O Si O O O O O O O O Si Si Si Si O Si O O O O Si O O Si O Si O Si O O O Si Si Hf O O Hf Hf O O O O Hf O O O O O Hf O Hf O O O O Hf O O Hf O Hf O Hf O O O O O O Hf O O O O Hf Hf Hf O Hf O O Hf O O O Hf O Hf O O O Hf Hf O O Hf O Hf O O O Hf O Hf O O Mo O B Mo B O O O O Mo O O O O O O Mo O B B O O O O O", "tags": "00101010110110110010100000011110010101010110100010100010111100111010101121212222121221211112112121121212221122221211212211212212212211211112121111111111111111111111111111", "positions_angstrom": [[5.346, 7.885, 5.646], [6.791, 5.822, 6.047], [7.08, 10.196, 10.836], [0.037, 2.566, 6.862], [4.828, 6.07, 10.97], [3.437, 4.273, 8.281], [6.802, 5.588, 12.541], [1.665, 0.792, 5.894], [4.249, 7.529, 11.376], [7.489, 1.928, 10.472], [1.586, 2.216, 6.656], [7.085, 4.937, 9.91], [0.869, 9.08, 10.916], [2.336, 8.826, 7.392], [8.013, 0.636, 9.617], [1.766, 3.442, 10.088], [7.77, 0.373, 6.495], [4.191, 5.452, 6.022], [5.446, 3.647, 11.649], [1.474, 7.513, 7.869], [5.166, 1.128, 11.906], [8.383, 5.905, 6.316], [7.542, 0.557, 8.09], [5.347, 9.317, 7.842], [9.937, 8.491, 6.106], [5.214, 8.133, 8.957], [2.143, 9.734, 6.031], [0.514, 3.782, 12.244], [5.454, 8.345, 12.158], [4.041, 8.386, 9.99], [0.065, 10.457, 11.109], [5.153, 6.782, 8.042], [8.458, 3.424, 8.182], [2.37, 3.662, 15.207], [2.932, 2.97, 9.096], [2.978, 2.656, 12.259], [5.375, 6.476, 6.445], [8.134, 8.239, 12.216], [8.534, 5.994, 7.941], [2.75, 7.478, 11.931], [9.028, 3.075, 6.684], [7.461, 1.226, 13.123], [9.63, 4.807, 10.213], [8.937, 9.77, 6.196], [0.422, 6.466, 11.66], [9.098, 7.178, 5.57], [3.725, 9.862, 5.59], [1.899, 6.135, 7.089], [9.541, 0.196, 9.824], [8.52, 4.809, 9.052], [6.844, 8.578, 11.336], [2.922, 4.879, 6.85], [5.168, 9.394, 6.214], [10.449, 7.977, 7.561], [9.099, 9.077, 13.293], [0.84, 8.941, 5.327], [6.619, 7.98, 9.844], [0.994, 1.251, 11.284], [3.875, 8.812, 18.698], [1.515, 2.761, 11.54], [6.382, 10.398, 5.781], [2.355, 1.893, 8.042], [1.399, 7.549, 10.99], [4.126, 2.275, 9.89], [6.767, 1.156, 11.751], [8.192, 1.866, 5.987], [4.373, 2.465, 11.478], [2.261, 3.598, 6.058], [1.65, 7.152, 9.434], [8.988, 4.465, 5.832], [10.134, 5.059, 11.756], [6.096, 5.059, 11.192], [3.962, 2.417, 24.248], [8.448, 7.388, 19.113], [2.673, 4.17, 24.618], [5.287, 7.549, 19.56], [1.297, 4.169, 23.148], [0.174, 9.42, 22.851], [7.954, 5.913, 22.657], [7.949, 9.414, 22.657], [1.788, 10.013, 18.624], [3.959, 9.417, 24.248], [4.063, 3.509, 17.403], [5.428, 5.918, 22.85], [5.113, 7.668, 24.669], [6.751, 4.143, 20.741], [2.7, 9.418, 22.665], [7.744, 1.05, 15.111], [4.733, 0.658, 17.91], [2.799, 2.183, 20.591], [9.405, 2.223, 14.863], [7.918, 7.666, 24.609], [3.912, 7.648, 20.944], [10.362, 8.168, 13.8], [1.296, 7.67, 23.15], [9.546, 4.046, 21.024], [2.668, 0.668, 24.619], [2.683, 9.323, 20.501], [1.493, 7.828, 21.019], [3.964, 5.917, 24.246], [0.269, 9.507, 16.584], [6.548, 4.169, 23.143], [9.439, 7.736, 21.424], [10.359, 7.67, 24.673], [5.115, 4.168, 24.67], [2.67, 7.67, 24.621], [9.611, 2.191, 19.328], [1.856, 4.028, 20.904], [9.207, 9.417, 24.24], [2.704, 5.921, 22.664], [0.177, 2.42, 22.852], [5.423, 9.42, 22.853], [4.22, 0.376, 20.562], [9.209, 2.419, 24.241], [8.278, 8.98, 20.505], [0.048, 0.702, 18.29], [5.11, 0.669, 24.672], [7.953, 6.175, 17.556], [7.917, 0.67, 24.606], [10.357, 0.669, 24.67], [0.283, 3.898, 19.223], [0.517, 5.874, 19.86], [7.92, 4.171, 24.618], [6.959, 0.855, 21.0], [6.54, 0.67, 23.14], [7.951, 2.427, 22.657], [9.091, 6.017, 20.598], [0.18, 5.921, 22.857], [10.362, 4.167, 24.672], [6.313, 6.025, 18.768], [1.294, 0.669, 23.148], [9.209, 5.917, 24.243], [6.76, 2.205, 18.846], [1.546, 4.589, 17.695], [6.543, 7.669, 23.14], [2.58, 1.195, 16.629], [2.452, 6.055, 20.583], [9.384, 6.914, 16.296], [1.635, 0.574, 21.065], [2.702, 2.416, 22.666], [5.477, 4.168, 18.787], [5.425, 2.42, 22.852], [8.081, 2.684, 20.568], [1.593, 7.164, 15.846], [6.615, 2.679, 15.406], [3.227, 10.16, 17.362], [7.473, 4.838, 14.705], [6.897, 3.964, 15.65], [2.366, 3.235, 16.827], [9.813, 2.004, 16.109], [9.053, 5.149, 12.944], [4.02, 5.564, 19.423], [9.002, 4.839, 18.594], [0.349, 2.469, 16.858], [0.154, 8.007, 15.671], [3.432, 9.183, 16.013], [9.494, 10.086, 19.454], [6.376, 9.616, 19.238], [8.364, 9.596, 14.584], [1.673, 2.254, 18.937], [6.623, 7.733, 21.034], [5.707, 0.816, 19.483], [9.675, 10.315, 12.422], [7.773, 5.145, 13.414], [6.595, 9.011, 16.403], [6.725, 4.528, 16.904], [4.597, 2.67, 19.912], [6.699, 7.808, 16.754], [6.417, 10.228, 16.138], [9.042, 1.048, 16.823]]}, "structure_after_r2SCAN": {"cell_angstrom": [10.5, 10.5, 30.0], "elements": "O O O O O O O O Si O Si O O O Si O Si O O Si O Si O O Si Si Si O O O Si O O O Si O Si O O O Si O O O O O O O O Si Si Si Si O Si O O O O Si O O Si O Si O Si O O O Si Si Hf O O Hf Hf O O O O Hf O O O O O Hf O Hf O O O O Hf O O Hf O Hf O Hf O O O O O O Hf O O O O Hf Hf Hf O Hf O O Hf O O O Hf O Hf O O O Hf Hf O O Hf O Hf O O O Hf O Hf O O Mo O B Mo B O O O O Mo O O O O O O Mo O B B O O O O O", "tags": "00101010110110110010100000011110010101010110100010100010111100111010101121212222121221211112112121121212221122221211212211212212212211211112121111111111111111111111111111", "positions_angstrom": [[5.346, 7.885, 5.646], [6.791, 5.822, 6.047], [7.114, 10.276, 10.888], [0.037, 2.566, 6.862], [4.833, 6.132, 10.963], [3.437, 4.273, 8.281], [6.764, 5.644, 12.556], [1.665, 0.792, 5.894], [4.229, 7.581, 11.376], [7.487, 1.997, 10.424], [1.586, 2.216, 6.656], [7.105, 4.982, 9.926], [0.898, 9.178, 10.871], [2.336, 8.826, 7.392], [8.012, 0.684, 9.62], [1.77, 3.456, 10.08], [7.77, 0.373, 6.495], [4.191, 5.452, 6.022], [5.438, 3.694, 11.599], [1.474, 7.513, 7.869], [5.214, 1.187, 11.93], [8.383, 5.905, 6.316], [7.542, 0.557, 8.09], [5.347, 9.317, 7.842], [9.937, 8.491, 6.106], [5.214, 8.133, 8.957], [2.143, 9.734, 6.031], [0.568, 3.91, 12.238], [5.411, 8.434, 12.138], [4.027, 8.404, 9.965], [0.054, 10.531, 11.099], [5.153, 6.782, 8.042], [8.458, 3.424, 8.182], [2.583, 4.036, 15.185], [2.932, 2.97, 9.096], [2.987, 2.694, 12.26], [5.375, 6.476, 6.445], [8.084, 8.261, 12.219], [8.534, 5.994, 7.941], [2.726, 7.543, 11.922], [9.028, 3.075, 6.684], [7.518, 1.582, 13.106], [9.665, 4.808, 10.174], [8.937, 9.77, 6.196], [0.371, 6.573, 11.594], [9.098, 7.178, 5.57], [3.725, 9.862, 5.59], [1.899, 6.135, 7.089], [9.554, 0.283, 9.794], [8.52, 4.809, 9.052], [6.814, 8.655, 11.344], [2.922, 4.879, 6.85], [5.168, 9.394, 6.214], [10.449, 7.977, 7.561], [9.039, 9.133, 13.28], [0.84, 8.941, 5.327], [6.616, 8.059, 9.844], [0.955, 1.333, 11.328], [3.952, 9.258, 18.713], [1.521, 2.829, 11.559], [6.382, 10.398, 5.781], [2.355, 1.893, 8.042], [1.39, 7.636, 10.971], [4.112, 2.265, 9.902], [6.813, 1.294, 11.768], [8.192, 1.866, 5.987], [4.382, 2.493, 11.484], [2.261, 3.598, 6.058], [1.658, 7.188, 9.43], [8.988, 4.465, 5.832], [10.148, 5.138, 11.713], [6.095, 5.114, 11.198], [4.072, 2.894, 24.305], [8.463, 7.879, 19.182], [2.783, 4.648, 24.675], [5.506, 8.142, 19.607], [1.406, 4.646, 23.205], [0.284, 9.897, 22.908], [8.064, 6.39, 22.714], [8.058, 9.891, 22.714], [1.864, 10.483, 18.621], [4.068, 9.894, 24.305], [4.153, 3.949, 17.442], [5.537, 6.395, 22.907], [5.223, 8.145, 24.726], [6.836, 4.625, 20.747], [2.81, 9.895, 22.722], [8.0, 1.303, 15.073], [4.875, 1.012, 17.981], [2.899, 2.651, 20.654], [9.843, 2.07, 14.677], [8.028, 8.143, 24.666], [4.029, 8.1, 20.9], [10.272, 8.205, 13.756], [1.406, 8.147, 23.207], [9.635, 4.526, 21.11], [2.778, 1.145, 24.676], [2.758, 9.798, 20.527], [1.61, 8.313, 21.081], [4.074, 6.394, 24.303], [0.894, 9.489, 16.249], [6.657, 4.646, 23.2], [9.548, 8.256, 21.451], [10.469, 8.147, 24.73], [5.224, 4.645, 24.727], [2.78, 8.148, 24.678], [9.664, 2.766, 19.257], [1.927, 4.486, 20.984], [9.317, 9.894, 24.298], [2.814, 6.398, 22.721], [0.286, 2.897, 22.909], [5.533, 9.897, 22.91], [4.292, 0.838, 20.635], [9.319, 2.896, 24.298], [8.341, 9.512, 20.589], [0.179, 1.229, 18.454], [5.22, 1.146, 24.729], [8.083, 6.647, 17.637], [8.027, 1.147, 24.662], [10.467, 1.146, 24.726], [0.41, 4.424, 19.327], [0.652, 6.373, 19.904], [8.03, 4.648, 24.675], [7.082, 1.309, 21.023], [6.65, 1.146, 23.197], [8.061, 2.904, 22.714], [9.198, 6.53, 20.681], [0.289, 6.398, 22.914], [10.471, 4.644, 24.728], [6.269, 6.566, 18.668], [1.404, 1.146, 23.205], [9.318, 6.394, 24.3], [6.847, 2.662, 18.887], [1.502, 4.899, 17.587], [6.653, 8.146, 23.196], [2.898, 1.58, 16.609], [2.589, 6.524, 20.656], [9.705, 7.103, 16.445], [1.712, 1.057, 21.092], [2.812, 2.892, 22.723], [5.559, 4.646, 18.842], [5.534, 2.897, 22.909], [8.176, 3.184, 20.604], [1.882, 7.066, 15.397], [7.102, 2.998, 15.556], [3.347, 10.494, 17.334], [7.595, 5.185, 14.732], [7.174, 4.325, 15.764], [2.496, 3.611, 16.802], [10.232, 1.95, 15.951], [9.037, 5.236, 12.85], [4.042, 5.792, 19.536], [9.081, 5.35, 18.755], [0.682, 2.556, 16.698], [0.474, 7.981, 15.517], [3.701, 9.516, 16.015], [9.581, 10.62, 19.578], [6.48, 10.023, 19.343], [8.238, 9.781, 14.469], [1.754, 2.74, 19.001], [6.762, 8.148, 21.127], [5.767, 1.306, 19.529], [9.614, 10.341, 12.362], [7.798, 5.319, 13.406], [6.89, 9.432, 16.342], [6.93, 4.929, 16.972], [4.727, 3.07, 19.962], [7.005, 8.208, 16.595], [6.667, 10.674, 16.25], [9.417, 1.103, 16.749]]}, "run_times": ["melt and quench of 2 cells with the learned potential PET-MAD, 64 runs (170 atoms): 2,168 to 5,358 s each on 4 vCPUs (AMD EPYC, Intel Xeon).", "r²SCAN relaxation, 128 runs (170 atoms): 112 to 1,341 s each on 16 vCPUs (AMD EPYC, Intel Xeon).", "HSE06 single point, 4 runs (170 atoms): 652 to 922 s each on 16 vCPUs (AMD EPYC, Intel Xeon)."]}